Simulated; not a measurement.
{"formula": "PtP2O7", "space_group": "P-1", "property": "spin–orbit splittings at the band edges", "method": {"name": "r²SCAN with spin–orbit coupling", "program": "dft", "known_error": "In our tests on 11 semiconductors with no atom heavier than tellurium, r²SCAN's split-off energies were typically 5% under the measured ones (in Carrier and Wei, arXiv:cond-mat/0403409), while its gaps are usually too narrow, and its spin splittings have had only one test against measurement (Sakano et al., arXiv:1205.3005)."}, "notes": ["The bands, and so the gap, were made self-consistent with spin–orbit coupling, with no atom moved.", "The crystal has an inversion, which with time reversal keeps every level twofold, so no band's spins are split.", "Coordinates of k are in the reciprocal axes of the conventional cell.", "The remaining notes are on the crystal's structure and ground state.", "In our tests on compounds of Rh, Ir, Pd, Pt or Au with oxygen or a halogen, the gap in r²SCAN was typically 30 to 50% narrower than HSE06's, which may itself be too wide."], "structure": {"cell": {"a": 4.744, "b": 6.844, "c": 7.981, "alpha": 91.67, "beta": 91.98, "gamma": 107.39}, "sites": [["Pt", "1a", 0, 0, 0], ["Pt", "1h", 0.5, 0.5, 0.5], ["P", "2i", 0.0436, 0.6476, 0.2674], ["P", "2i", 0.3832, 0.7496, 0.8117], ["O", "2i", 0.107, 0.3271, 0.571], ["O", "2i", 0.1435, 0.8393, 0.1673], ["O", "2i", 0.18, 0.5245, 0.8514], ["O", "2i", 0.1957, 0.8958, 0.815], ["O", "2i", 0.323, 0.5843, 0.2967], ["O", "2i", 0.3767, 0.2216, 0.0497], ["O", "2i", 0.481, 0.7484, 0.6312]], "relaxed_in": "r²SCAN", "starting_structure": "a calculated one from the Open Quantum Materials Database"}, "values": {"r²SCAN_gap_without_the_coupling_eV": 1.97, "r²SCAN_gap_with_the_coupling_eV": 2.02, "valence_top_at": "zone-boundary point k = (0.5, −0.5, 0)", "conduction_bottom_at": "Γ", "valence_spin_splitting_meV": 0, "valence_spin_splitting_coefficient_α_eV_Å": 0, "conduction_spin_splitting_meV": 0, "conduction_spin_splitting_coefficient_α_eV_Å": 0}, "ground_state": {"method": "r²SCAN", "program": "dft", "energy_above_hull_meV_per_atom": 0, "magnetic_order": "none"}, "notes_on_the_results": {"notes": ["Without the coupling, the valence edge at the zone-boundary point k = (0.5, −0.5, 0) has three levels within 582 meV. With it, the second pair of levels there lies 305 meV lower than the first, and the third 668 meV lower. The closest fit to one threefold level has a split-off energy of 316 meV. That doesn't count as a value, since levels so far apart may be unrelated, and fit by chance.", "Without the coupling, the conduction edge isn't a threefold level that lies clear of the other bands, so it gets no split-off energy."]}, "run_times": {"this_property": ["r²SCAN+SOC single point with band energies (20 atoms, 48 k-points, with a search for the band edges over many further k-points): 22 s on 16 vCPUs (AMD EPYC)."]}}